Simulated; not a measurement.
{"what": "the Ti 2p and N 1s XPS lines at a defect", "defect": "a vacancy of N", "place": "4.2 Å inside the electrode from interface 1", "stack": "amorphous SiO₂ between TiN(001) electrodes with 1.7 more O per nm²", "series": ["XPS lines: A vacancy of N, in a stack of amorphous SiO₂ between TiN(001) electrodes with 1.7 more O per nm², by its depth"], "model": "The clean cell has 266 atoms and an area of 116 Å², with sides of 10.8 and 10.8 Å. It repeats the electrode and the oxide with no vacuum, so it's a shorted capacitor with two interfaces, whose outer planes of metal are 20.8 Å apart. The electrode is 5 atomic planes of rock-salt TiN(001). It has r²SCAN's lattice. The oxide has 2 O atoms beyond its formula for each interface. The learned potential PET-MAD melted the oxide and cooled it over 19 ps to its bulk's density, with springs that kept the electrode whole, the silica fully bonded and the layers from mixing. r²SCAN took the lowest of 2 such stacks, tried 14 local disturbances on it (none of the last round lowered it by over 0.06 eV), and relaxed its atoms and period. It is one model, and a real interface has many structures. A barrier comes from a straight line through the oxide's inner potentials, extended towards the metal, though in a glass they can bend. ", "method": "XPS binding energies by ΔSCF in VASP 6.6.1, with plane waves to 420 eV and PAW potentials, in the meta-GGA r²SCAN, the meta-GGA LAK and the GGA PBEsol, each self-consistent. A binding energy is the total energy with one core electron taken from one atom, less the ground state's, with the atoms held. The valence electrons relax about the hole. The hole is spherical and has no spin, and the other core electrons are frozen, so there are no multiplets, spin–orbit splittings, satellites or widths. The structures were relaxed beforehand in our DFT code's r²SCAN. The runs have the one k-point (¼, ¼, 0), 0.2 eV of Gaussian smearing and no spin. The electron goes to the Fermi level, so the cell stays neutral. The hole's periodic images are removed by this study's own model of a Gaussian charge between grounded plates, with the oxide's calculated optical permittivity. The metal's electrons screen the hole, partly on its own atom, whose gain is counted in the bands within about 1 eV of the Fermi level. Holes are made only in the metal and within about 5.5 Å of it, since in so small a cell a further one and its images can pull the oxide's conduction band down to the Fermi level. The defect has the lowest form that a search found near its site, from starts that were built by rule or proposed by learned potentials. It's named as it was built, and its bonds show what it became. Only a few of the added and near atoms have a hole. Most near ones were picked for a bond to an added atom or for the largest change of their potential in our DFT code, so they aren't typical. The Fermi level sets its charge. Its own images are removed by that model too, with the static permittivity and a charge that is fitted to the far atoms' levels. The PAW files are N, O, Si_GW and Ti_sv. Where mixing didn't settle, a run went on by direct minimisation, and any error from FEXCP is that first try's.", "known_errors": "Against measurements, this study's HSE06 values (r²SCAN's at metals) were off on average by 0.32 eV (28.4%) in 55 shifts of atoms at interfaces or defects (with the right sign in 50 of the 51 of 0.3 eV or more), 0.33 eV (12.1%) in 16 shifts between layers (with the right sign in 16 of the 16 of 0.3 eV or more) and 0.42 eV (42% of a typical shift of 1 eV) in 38 lines counted from another element's or from a metal's Fermi level. Our marks are 25% with nine right signs in ten for each of the first two groups, and 0.5 eV for the third. By those, the first misses. Without GeO₂'s values, whose miss led us to change Ge's PAW file, the first group was 0.29 eV (26.6%) off, and the first misses. 49 more measured values have no calculated one. A measured peak's assignment to a bonding is itself often inferred, and some were measured on another shell, as Ga's and Ge's 3d. As a test of the frozen core, HSE06's shifts between gas molecules were set against all-electron ΔSCF in PySCF: Ti 2p was, in one shift, 0.29 eV (7%) too large; N 1s was, on average over 5 shifts, 0.07 eV (2%) off. The oxide's binding energies include this model's interface dipole, and are probably too high: against 18 measurements, such stacks' barriers for electrons in our DFT code's HSE06 were 0.8 eV off on average (25%) with oxidised interfaces and 1.3 eV (42%) with stoichiometric ones, mostly too low. In r²SCAN, in two stacks on Ru, a 4 × 4 mesh of k-points lowered the metal's line by 0.12 to 0.13 eV, which can be most of a metal atom's shift, and six of the oxide's by up to 0.06 eV (6% of a shift of 1 eV). In four stacks, twice the area moved eight of the oxide's lines by −0.07 to +0.12 eV. It raised most those whose hole draws part of an electron into the oxide, as happens where the barrier is low. ", "conventions": "A shift is positive where the binding energy is higher, and counts from a layer's mean line in the clean stack: Ti 2p and N 1s from that of the electrode. A mean line is that of the layer's regular inner atoms, with their mean initial state and the mean screening of up to three of them. In the oxide they are those 3 to 5.5 Å from the metal, which screens them more than it would a thick film, and so unevenly that this zero is uncertain by a few tenths of an eV. A shift's initial-state part is that of the core's Kohn–Sham level in the ground state, and its final-state part is the rest, which comes from how the hole is screened. Each binding energy is calculated as a difference from the same line in a gas, and put on an absolute scale by the measured Ti 2p₃/₂ at 465.4 eV in TiCl₄ (as given in Kahk, Faraday Discuss., 236, 364, 2022) and N 1s at 405.56 eV in NH₃ (as given in Huang, J. Chem. Theory Comput., 20, 7990, 2024). A shift uses no measured value. Bader charges are our DFT code's, in r²SCAN, without the hole. Atoms keep their numbers in the clean stack. A depth counts from the plane that divides two layers, which an interface's own atoms can lie on either side of. Added atoms follow the last. A change is an atom's binding energy with the defect, less its own in the clean stack. Places in Å count from the defect's centre, with z across the layers.", "mean_lines_of_the_clean_stack": [{"line": "Ti 2p", "layer": "electrode", "inner_atoms": 13, "of_which_a_hole_counts_in_the_mean": 1, "shift_eV": "the zero", "Ti 2p₃/₂ binding energy from the Fermi level, eV": {"r²SCAN": 455.09, "LAK": 454.97, "PBEsol": 455.55}, "standard_deviation_of_their_initial_state_shifts_in_PBEsol_eV": 0.05}, {"line": "N 1s", "layer": "electrode", "inner_atoms": 13, "of_which_a_hole_counts_in_the_mean": 1, "shift_eV": "the zero", "N 1s binding energy from the Fermi level, eV": {"r²SCAN": 397.22, "LAK": 397.17, "PBEsol": 397.44}, "standard_deviation_of_their_initial_state_shifts_in_PBEsol_eV": 0.04}], "the_same_atoms_in_the_clean_stack": [{"atom": "Ti43", "place": "2.2 Å into the electrode from the electrode's outer plane at interface 2", "bonds_angstrom": {"N61": 2.015, "N39": 2.091, "N32": 2.105, "N38": 2.115, "N31": 2.118}, "bader_charge": 1.73, "Ti 2p shift, eV": {"r²SCAN": -0.2, "LAK": -0.2, "PBEsol": -0.21}, "parts_of_PBEsol's_shift_eV": {"initial_state": -0.2, "final_state": -0.01}, "Ti 2p₃/₂ binding energy from the Fermi level, eV": {"r²SCAN": 454.89, "LAK": 454.77, "PBEsol": 455.33}}, {"atom": "N60", "place": "4.2 Å into the electrode from the electrode's outer plane at interface 1", "bonds_angstrom": {"Ti94": 2.034, "Ti42": 2.112, "Ti65": 2.127, "Ti64": 2.133, "Ti71": 2.136, "Ti72": 2.137}, "bader_charge": -1.83, "N 1s shift, eV": {"r²SCAN": 0.06, "LAK": 0.05, "PBEsol": 0.07}, "parts_of_PBEsol's_shift_eV": {"initial_state": 0.06, "final_state": 0.01}, "N 1s binding energy from the Fermi level, eV": {"r²SCAN": 397.28, "LAK": 397.22, "PBEsol": 397.51}}], "with_the_defect": [{"place": "4.2 Å into the electrode from the electrode's outer plane at interface 1", "atoms_with_a_hole": [{"atom": "Ti43", "which": "2.1 Å from the defect's centre", "place": "2.1 Å into the electrode from the electrode's outer plane at interface 2", "bonds_angstrom": {"N39": 2.076, "N38": 2.102, "N32": 2.105, "N31": 2.12}, "bader_charge": 1.31, "Ti 2p shift, eV": {"r²SCAN": -0.64, "LAK": -0.62, "PBEsol": -0.64}, "parts_of_PBEsol's_shift_eV": {"initial_state": -0.59, "final_state": -0.05}, "Ti 2p₃/₂ binding energy from the Fermi level, eV": {"r²SCAN": 454.46, "LAK": 454.35, "PBEsol": 454.9}, "change_eV": {"r²SCAN": -0.43, "LAK": -0.42, "PBEsol": -0.43}, "parts_of_PBEsol's_change_eV": {"initial_state": -0.4, "final_state": -0.03}}, {"atom": "N60", "which": "3.0 Å from the defect's centre", "place": "4.2 Å into the electrode from the electrode's outer plane at interface 1", "bonds_angstrom": {"Ti94": 2.014, "Ti42": 2.087, "Ti64": 2.121, "Ti65": 2.125, "Ti71": 2.128, "Ti72": 2.134}, "bader_charge": -1.86, "N 1s shift, eV": {"r²SCAN": 0.17, "LAK": 0.16, "PBEsol": 0.18}, "parts_of_PBEsol's_shift_eV": {"initial_state": 0.14, "final_state": 0.04}, "N 1s binding energy from the Fermi level, eV": {"r²SCAN": 397.39, "LAK": 397.33, "PBEsol": 397.62}, "change_eV": {"r²SCAN": 0.11, "LAK": 0.1, "PBEsol": 0.11}, "parts_of_PBEsol's_change_eV": {"initial_state": 0.08, "final_state": 0.03}}], "near_atoms_angstrom": {"Ti43": [-0.02, -0.01, -2.12], "Ti66": [-0.44, 2.12, -0.01], "Ti73": [-2.13, -0.43, 0.03], "Ti65": [2.13, 0.43, -0.01], "Ti72": [0.41, -2.15, 0.03], "Ti95": [0.05, 0.02, 2.22], "N91": [-2.06, -0.41, 2.11], "N55": [1.65, 2.48, 0.01], "N31": [2.06, 0.4, -2.12], "N62": [-2.5, 1.65, -0.03], "N60": [2.49, -1.67, 0.02], "N38": [0.41, -2.07, -2.13], "N32": [-0.42, 2.05, -2.16], "N90": [0.41, -2.07, 2.14], "N69": [-1.66, -2.51, -0.02], "N84": [-0.42, 2.06, 2.17], "N39": [-2.06, -0.42, -2.18]}, "PBEsol's initial-state changes of the near atoms' lines, with no hole, eV": {"Ti43 2p": -0.4, "Ti66 2p": -0.24, "Ti73 2p": -0.28, "Ti65 2p": -0.28, "Ti72 2p": -0.28, "Ti95 2p": -0.4, "N91 1s": 0.02, "N55 1s": 0.05, "N31 1s": -0.05, "N62 1s": 0.05, "N60 1s": 0.08, "N38 1s": -0.03, "N32 1s": -0.05, "N90 1s": 0.05, "N69 1s": 0.02, "N84 1s": 0.07, "N39 1s": -0.04}}], "agreement_of_the_functionals_on_the_changes": {"margin": 0.1, "all methods": {"on_each_atom's_sign": {"agree": 1, "disagree": 0, "too_close_to_tell": 1}, "on_each_pair's_order": {"agree": 1, "disagree": 0}}, "LAK against r²SCAN": {"on_each_atom's_sign": {"agree": 1, "disagree": 0, "too_close_to_tell": 1}, "on_each_pair's_order": {"agree": 1, "disagree": 0}, "mean_difference": 0.0, "mean_absolute_difference_as_percent_of_the_mean_size": 3.7, "mean_absolute_difference_in_changes_between_atoms_as_percent_of_their_mean_size": 3.7}, "PBEsol against r²SCAN": {"on_each_atom's_sign": {"agree": 2, "disagree": 0}, "on_each_pair's_order": {"agree": 1, "disagree": 0}, "mean_difference": 0.0, "mean_absolute_difference_as_percent_of_the_mean_size": 0.0, "mean_absolute_difference_in_changes_between_atoms_as_percent_of_their_mean_size": 0.0}}, "median minutes for one hole on 32 CPUs, with each functional starting from the last one's orbitals": {"PBEsol": 10.0, "r²SCAN": 5.5, "LAK": 5.5}, "run_times": ["single points of the ground state in VASP, in PBEsol, then r²SCAN, then LAK, 2 runs (265 to 266 atoms): 2,347 to 2,598 s each on 32 vCPUs (AMD EPYC, Intel Xeon).", "single points with a core hole in VASP, in PBEsol, then r²SCAN, then LAK, 6 runs (265 to 266 atoms): 1,014 to 1,482 s each on 32 vCPUs (AMD EPYC, Intel Xeon)."]}